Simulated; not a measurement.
{"formula": "RhIn3", "space_group": "P4_2/mnm", "property": "surface energy and work function", "of": {"face": "(1 1 1)", "termination": "half a plane of In, with In at 0.18 Å beneath it as cut"}, "method": {"name": "r²SCAN on a slab", "program": "dft", "known_error": "In our r²SCAN tests, work functions were 0.2 eV too low on average and up to 0.7 (37 faces of 16 crystals), and five elements' mean surface energies within 21% of measurement; compounds' are untested."}, "notes": ["The surface stress is rough: in our test on one face of a metal, it went from 0.8 to 1.9 N/m with the mesh and the thickness.", "The cut leaves half of one plane on each side, and a face that ends in a whole plane can have very different values.", "The cut breaks 16.1 In–In (3.01 to 3.25 Å), 11.5 Rh–In (2.65 to 2.78 Å) and 1.2 Rh–Rh (3.10 Å) bonds per nm², for the two new faces together.", "The slab is bare and stoichiometric. A learned potential (PET-OMat) chose its cut and starting positions, from which r²SCAN relaxed it. A reconstruction may have been missed, and no other thickness was tried."], "caution": "Some of these results are doubtful; see the notes after them.", "structure": {"cell": {"a": 7.027, "c": 7.19}, "sites": [["Rh", "4f", 0.1562, 0.1562, 0], ["In", "4c", 0, 0.5, 0], ["In", "8j", 0.3484, 0.3484, 0.258]], "relaxed_in": "r²SCAN", "starting_structure": "a calculated one from the Materials Project", "slab": {"atoms": 48, "thickness_A": 12.3, "surface_cell": {"a": 9.94, "b": 10.05, "gamma": 60.4}}}, "values": {"surface_energy_J_per_m2": 0.84, "work_function_eV": 4.11, "tensile_surface_stress_averaged_over_directions_N_per_m": 1.5, "outer_atoms_move_out_from_slab_middle_A": {"In": 0.05}}, "ground_state": {"method": "r²SCAN", "program": "dft", "energy_above_hull_meV_per_atom": 0, "magnetic_order": "none"}, "notes_on_the_results": {"notes": ["Relaxing moves In atoms by up to 1.4 Å, so the values are of a face that has rearranged, and may no longer end as it was cut.", "Another cut of this face gives 0.82 J/m², as the mean of its two sides.", "The remaining notes are on the crystal's structure and ground state.", "Learned potentials relaxed some other structures of this formula and put them higher, and DFT didn't calculate them, so one may still be lower."]}, "run_times": {"this_property": ["The learned potential PET-OMat, first guess at the structure, which DFT may not use (16 atoms): 9 s on 4 vCPUs (AMD EPYC).", "The learned potential PET-OMat, screening and relaxations of candidate slabs, 3 runs (at most 112 atoms): from 69 s (1 face) to 5.9 min (13 faces) on 16 vCPUs (AMD EPYC), summing to 8.7 min.", "r²SCAN relaxation in a fixed cell, 5 runs (cell with vacuum): from 2.8 min (32 atoms, 36 k-points, 5 steps) to 33 min (64 atoms, 18 k-points, 6 steps) on 16 vCPUs, summing to 1.8 h.", "r²SCAN single point, 9 runs: from 20 s (16 atoms, 640 k-points) to 7.0 min (64 atoms, 32 k-points, cell with vacuum) on 16 vCPUs, summing to 24 min.", "Together these used 38 vCPU-hours.", "These runs were for 5 cuts of its faces together."]}}